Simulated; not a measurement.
{"formula": "MnCu4Zn", "space_group": "C2/m", "property": "altermagnetism and spin splitting", "method": {"name": "r²SCAN", "program": "dft", "known_error": "Its classing of a given order agreed with a second analysis for all 137 antiferromagnets in our tests, so it is as sure as the calculated order and structure."}, "notes": ["In the calculated order, spins are opposed in all of the Mn–Mn pairs at 4.40 Å and in none at 4.43 Å. The real crystal's pattern can be another.", "The remaining notes are on the crystal's structure and ground state.", "r²SCAN can give a metal moments that are too large, or that the real one lacks, and can choose the wrong order."], "values": {"is_altermagnet": false, "largest_spin_moment_within_a_sphere_μB": 3.8}, "structure": {"cell": {"a": 4.427, "b": 7.879, "c": 4.396, "beta": 105.71}, "sites": [["Mn", "2a", 0, 0, 0], ["Cu", "4g", 0, 0.3322, 0], ["Cu", "4h", 0, 0.1704, 0.5], ["Zn", "2d", 0, 0.5, 0.5]], "relaxed_in": "r²SCAN", "starting_structure": "a calculated one from the Alexandria database"}, "ground_state": {"method": "r²SCAN", "program": "dft", "energy_above_hull_meV_per_atom": 33, "magnetic_order": "antiferromagnetic"}, "notes_on_the_results": {"notes": ["It isn't an altermagnet, since a translation takes one spin's atoms to the other's, which makes the two spins' bands the same at every k-point. None of the orders that were searched is one."]}}